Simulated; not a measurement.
{"formula": "Ag2CuVTe4", "space_group": "P-42m", "property": "surface energy and band edges", "of": {"face": "(1 1 1)", "terminations": ["V, with Te at 0.74 Å beneath it as cut", "Ag2Cu, with 3 Te at 0.84 Å beneath it as cut"]}, "method": {"name": "r²SCAN+rVV10 on a slab, with HSE06 for the band edges that are marked so", "program": "dft", "known_error": "In our tests on ten faces, ionisation energies were on average 0.4 eV off in HSE06 and 0.8 in r²SCAN, and up to 1.1 and 1.7 too low (MgO), and seven faces' affinities 0.3 and 0.4 eV off on average, and up to 0.9 and 1.2; the surface energy is untested."}, "notes": ["The band edges given are the crystal's own.", "The surface stress is rough: in our test on one face of a metal, it went from 0.8 to 1.9 N/m with the mesh and the thickness.", "The cut breaks 3.0 Ag–Te (2.71 Å), 1.5 Cu–Te (2.52 Å) and 1.5 V–Te (2.60 Å) bonds per nm², besides 3.0 Ag–V (3.14 Å) and 1.5 Cu–V (2.96 Å) contacts, for the two new faces together.", "The slab's two sides differ, so its energy and stress are their means, and any pair of numbers is in the order of the terminations.", "The slab is bare and stoichiometric. A learned potential (PET-OMat) chose its cut and starting positions, from which r²SCAN+rVV10 relaxed it, with its middle held. A reconstruction may have been missed.", "The values leave out spin–orbit coupling.", "The remaining notes are on the crystal's structure and ground state.", "r²SCAN+rVV10 puts Cu's and Ag's filled d levels too high, so such a compound's gap is typically 0.6 to 1.1 eV too narrow, and can close."], "caution": "Some of these results are doubtful; see the notes after them.", "values": {"mean_surface_energy_J_per_m2": 0.56, "ionisation_energy_eV": [4.64, 5.56], "electron_affinity_eV": [4.03, 4.95], "ionisation_energy_hse06_eV": [4.47, 6.03], "electron_affinity_hse06_eV": [3.35, 4.91], "work_function_eV": [4.74, 5.66], "mean_tensile_surface_stress_averaged_over_directions_N_per_m": 0.2, "outer_atoms_move_out_from_slab_middle_A": [{"V": -0.26}, {"Ag": -0.55, "Cu": -0.45}]}, "structure": {"cell": {"a": 6.275, "c": 5.911}, "sites": [["Ag", "2e", 0.5, 0, 0], ["Cu", "1b", 0.5, 0.5, 0.5], ["V", "1d", 0.5, 0.5, 0], ["Te", "4n", 0.2643, 0.2643, 0.2625]], "relaxed_in": "r²SCAN+rVV10", "starting_structure": "a calculated one, made by putting other elements into a structure from the Materials Project or the Crystallography Open Database and relaxing it with the learned potential PET-OMat", "slab": {"atoms": 40, "thickness_A": 17.7, "surface_cell": {"a": 8.62, "b": 8.62, "gamma": 62.0}}}, "ground_state": {"method": "r²SCAN+rVV10", "program": "dft", "energy_above_hull_meV_per_atom": 63, "magnetic_order": "none"}, "notes_on_the_results": {"notes": ["Relaxing moves Te atoms by up to 1.5 Å, so the values are of a face that has rearranged, and may no longer end as it was cut.", "The slab has next to no gap, because its faces have states of their own or charge passes between them. Moments or a larger reconstruction could open a gap and lower the energy.", "HSE06 was run on a mesh that is coarse for a slab with no gap, so its band edges are less sure.", "HSE06 changes the step in potential across the face by 0.4 eV, far more than usual, so its band edges are less sure.", "The remaining notes are on the crystal's structure and ground state.", "The crystal's relaxation began in space group Cmm2 with 8 atoms in the primitive cell, and ended within 0.03 Å of the higher symmetry of space group P-42m."]}, "run_times": {"this_property": ["The learned potential PET-OMat, first guess at the structure, which DFT may not use (8 atoms): 13 s on 4 vCPUs (AMD EPYC).", "The learned potential PET-OMat, screening and relaxations of candidate slabs, 3 runs (at most 128 atoms): from 65 s (1 face) to 3.4 min (12 faces) on 16 vCPUs, summing to 5.7 min.", "r²SCAN+rVV10 single point, 21 runs: from 17 s (24 atoms, 9 k-points, cell with vacuum) to 3.1 min (24 atoms, 90 k-points, cell with vacuum) on 16 vCPUs, summing to 30 min.", "r²SCAN+rVV10 single point, 4 runs: from 11 s (8 atoms, 150 k-points) to 56 s (32 atoms, 4 k-points, cell with vacuum) on 4 vCPUs, summing to 96 s.", "r²SCAN+rVV10 relaxation in a fixed cell, 7 runs (cell with vacuum): from 30 s (24 atoms, 9 k-points, 6 steps) to 4.8 min (40 atoms, 25 k-points, 5 steps) on 16 vCPUs, summing to 12 min.", "r²SCAN+rVV10 single point with band energies, 3 runs (cell with vacuum): from 1.8 min (64 atoms, 16 k-points, bands at 16 k-points) to 4.1 min (40 atoms, 49 k-points, bands at 13 k-points) on 16 vCPUs, summing to 8.9 min.", "r²SCAN+rVV10 single point with band energies, 2 runs (8 atoms, bands at 1 k-point): 9 s (90 k-points) and 9 s (108 k-points) on 4 vCPUs (AMD EPYC).", "HSE06 single point with band energies (8 atoms, 90 k-points, bands at 6 k-points): 45 s on 16 vCPUs (Intel Xeon).", "HSE06 single point, 3 runs (cell with vacuum): from 1.8 min (32 atoms, 4 k-points) to 3.8 min (48 atoms, 4 k-points) on 16 vCPUs (Intel Xeon), summing to 9.3 min.", "Together these used 18 vCPU-hours.", "These runs were for 6 cuts of its faces together."]}}